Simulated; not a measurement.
{"formula": "Mg2NiRh5B2", "space_group": "P4/mbm", "property": "dilute substitutional solute", "of": {"solute": "Hf"}, "method": {"name": "r²SCAN supercell, relaxed in a fixed cell and corrected for its strain", "program": "dft", "known_error": "In pure non-magnetic metals, plain r²SCAN missed 22 measured heats of solution by 0.13 eV on average and up to 0.5, 32 changes of volume by 0.6 Å³ and up to 3.8, with transition metals' the worst, and 18 bindings with a vacancy by 0.07 eV and up to 0.2, and all three heats at saturation were 0.3 to 0.7 eV too high; no compound was checked; no magnet was checked in this functional."}, "notes": ["An element's sites are numbered in the order in which the structure lists them.", "The remaining notes are on the crystal's structure and ground state.", "r²SCAN can give a metal moments that are too large, or that the real one lacks, and can choose the wrong order."], "values": {"replaces": "Mg", "heat_of_solution_from_its_element_eV": -3.11, "chemical_potential_of_the_replaced_atom_for_that_heat_from_its_element_eV": -1.52, "heat_of_solution_at_saturation_eV": 0.32, "change_of_volume_Å3_per_solute_atom": 4.1}, "structure": {"cell": {"a": 9.284, "c": 2.889}, "sites": [["Mg", "4g", 0.1763, 0.6763, 0], ["Ni", "2a", 0, 0, 0], ["Rh", "2c", 0, 0.5, 0.5], ["Rh", "8j", 0.0708, 0.2142, 0.5], ["B", "4g", 0.3728, 0.8728, 0]], "relaxed_in": "r²SCAN", "starting_structure": "a calculated one from the Materials Cloud three-dimensional crystals database, as copied in the data set Massive Atomic Diversity"}, "ground_state": {"method": "r²SCAN", "program": "dft", "energy_above_hull_meV_per_atom": 0, "magnetic_order": "ferromagnetic"}, "notes_on_the_results": {"notes": ["One atom of Hf took the place of one of Mg or Ni or Rh or B in a ferromagnetic supercell of 80 atoms that repeats every 10.9 Å, and the atoms were relaxed in the fixed cell. Each of five unlike sites was calculated.", "Its heat of solution on Mg is −3.11 eV, counted from hcp Hf (space group P6_3/mmc), so dissolving it gives off heat. That is for the growth of the host that favours the solute most, with a chemical potential, counted from the element at 0 K, of −1.52 eV for Mg, in equilibrium with elemental Rh, solid Ni₃B from the Materials Project and solid Rh₂B from our own calculations. The heat would be −2.52 eV on Ni, −0.46 eV on Rh2, 0.90 eV on Rh1 and 1.80 eV on B, in the growth that favours each. So those differences needn't be site preferences. The Hf prefers the site of Mg to that of Ni by 0.92 eV where the host is grown poorest in Mg, and the site of Mg to that of Ni by 0.43 eV where it is poorest in Ni or Rh or B. At saturation the heat on Mg is 0.32 eV, with chemical potentials, counted from the elements at 0 K, of −3.03 eV for Hf and −1.12 eV for Mg, in equilibrium with solid Ni₃B from the Materials Project, solid Mg₂Rh₅B₃ (structure by analogy), solid Mg₃Rh₅B₂ from the Materials Project and solid Hf₂Rh₆B (structure by analogy). That heat depends on how stable solid Mg₂Rh₅B₃ and solid Hf₂Rh₆B really are, for which only a predicted structure was used. The higher the heat at saturation, the less dissolves.", "With the Hf on Mg, relaxing moves the nearest atoms: 3 B by 0.01 Å outwards on average; 10 Rh by 0.01 Å inwards on average; 2 Mg by 0.08 Å outwards. The Hf stays on the site, and as nearest neighbours has 3 B at 2.62 to 2.85 Å, 10 Rh at 2.74 to 2.87 Å and 2 Mg at 2.97 Å. By the cell's stress and the host's bulk modulus, each atom of Hf would swell the crystal by 4.1 Å³, or 33% of a mean atom's volume. The Hf has next to no moment. It changes the crystal's net moment by −0.22 μB.", "On Ni the Hf would change the volume by +10.6 Å³, and has 8 Rh at 2.62 Å and 2 Ni at 2.89 Å. On Rh2 it would change the volume by +8.9 Å³, and has 2 B at 2.49 Å, 2 Ni at 2.49 Å and 5 Rh at 2.67 to 2.84 Å. On Rh1 it would change the volume by +10.7 Å³, and has 4 B at 2.41 Å, 6 Rh at 2.65 to 2.83 Å and 4 Mg at 2.88 Å. On B it would change the volume by +22.6 Å³, and has 6 Rh at 2.41 to 2.50 Å and 1 Mg at 2.70 Å.", "No site between the atoms was calculated. Each cell was relaxed again after the Hf had been pushed 0.3 Å off its place, so that no symmetry could hold it. That lowered the cell's energy by 0.03 eV for the lone Hf on Mg and 0.03 eV for the lone Hf on Rh2, and the results above are for those forms. A lower form may still have been missed. Zero-point motion and the entropy of vibrations are left out."]}, "run_times": {"this_property": ["Choice of a supercell: 2 s on 16 vCPUs (Intel Xeon).", "r²SCAN single point, 8 runs (spin-polarised): from 32 s (20 atoms, 768 k-points) to 18 min (80 atoms, 192 k-points) on 16 vCPUs, summing to 50 min.", "r²SCAN single point, 3 runs (80 atoms, 192 k-points, spin-polarised): 32 to 37 min each on 32 vCPUs (Intel Xeon), summing to 1.8 h.", "r²SCAN relaxation in a fixed cell, 18 runs (80 atoms, 3×3×3 k-mesh, spin-polarised): from 77 s (5 steps) to 15 min (7 steps) on 16 vCPUs, summing to 2.1 h.", "Together these used 104 vCPU-hours.", "Its runs, timed or not, include those on the perfect crystal, but not any shared ones behind its elements' energies and its competing phases."]}}